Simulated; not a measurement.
{"film": "amorphous In–Ga–Zn oxide (In:Ga:Zn = 4:1:1)", "defect": "one H in an oxygen vacancy", "method": "Plane-wave PAW DFT in VASP 6.6.1, with the potentials In_d, Ga_d_GW, Zn, O and H, at 450 eV, in a periodic amorphous cell of about 72 metal atoms, made self-consistent at the one k-point (¼, ¼, ¼). Each run begins with a rough one in PBEsol, which in a charged cell gives a BRMIX warning, as it starts from neutral atoms. Every run is a single point at a structure that r²SCAN relaxed in our DFT code, in a cell that a learned potential had quenched. A defect's structure is a minimum from a search about one site. It needn't be the lowest there, nor its charge the stable one. The cell has one defect for about 100 O, and a uniform background cancels any charge. Its O are matched to the perfect film's by the least movement, which also names any vacant site, and a distance from the defect is from the nearest of that site and its H. r²SCAN and LAK are meta-GGAs, and HSE06 is a screened hybrid. A hyperfine coupling, as ESR or ENDOR sees it, is between the cell's one unpaired electron and a nucleus, with the atoms at rest, scalar relativity and no spin–orbit coupling. It has an isotropic (Fermi contact) part and a dipolar one, and its principal values include both. The core's polarisation is included for O, and left out for the metals. The nuclear g-factors are 5.586 for ¹H, −0.758 for ¹⁷O, 1.231 for ¹¹⁵In, 1.344 for ⁶⁹Ga and 0.350 for ⁶⁷Zn, from PySCF's table. An atom's spin is that within its own sphere, so the atoms' spins add up to less than one, and H's small sphere holds only about 37% of a neutral H atom's. The spread is the share of the atoms over which the spin lies, by the participation ratio of their spins' sizes. The pattern's standard deviation is that in field of all the ESR lines together, resolved splittings included, from the couplings of all the cell's In, Ga and H, taken as those isotopes, over all directions, at a g of 2 and in a much greater field. It isn't one line's width, and where one nucleus gives most of it, ESR may see separate lines. In, Ga and Zn count as bonded to O within 2.65, 2.35 and 2.5 Å, and to H within 2.45, 2.2 and 2.25, and H to O within 1.3.", "film's_making": "The film is modelled by 7 cubic, periodic and stoichiometric cells of 174 atoms, with no surface and no hydrogen of their own. A learned potential cooled each from a melt, at 10 K/ps from 1,900 to 700 K, at no pressure. 1 more of this film's cells was dropped for beginning to crystallise. r²SCAN relaxed the cells to zero pressure, though a cube keeps a shear stress of about 1 GPa, and aged them: it put a vacancy (neutral, and +2) or a proton at each O, or a hydride beside each metal atom, relaxed, undid that and relaxed again, and kept any form that was over 0.04 eV lower with no O–O or metal–metal bond. A wider search can still find lower ones. A sputtered or ALD film isn't made so, and its structure may differ.", "known_errors": "Such a form is almost never the stable one, and many sites have none. Of about 2,100, 99% lay over the mean of the two neighbouring charges in HSE06, and a neutral H atom by 1.7 to 3.2 eV. In eight small radicals in r²SCAN, each element's largest principal values were on average within 3% of those of PySCF with all electrons. In another, whose spin lies in a p orbital of O, r²SCAN's isotropic part there was 50% too large, and HSE06's 4%. At a Zn with spin in its d shell, the core's term that is left out can exceed the isotropic coupling. In six defects' cells in r²SCAN, four k-points moved the largest isotropic coupling by at most 3%, though in three the gap closed, so a larger cell, which wasn't tried, might not hold the electron so. LAK's and HSE06's values are at r²SCAN's structure, and would differ at their own. No second code has repeated a film.", "lab_check": "Against the largest principal values at ten nuclei, of interstitial Zn in ZnSe, H in CaF₂, muonium in MgO and the radicals ZnH, GaO and InO, HSE06's median miss was 5%, with eight within 30%, which passes our bars of 15% and three quarters. r²SCAN's was 5%, and LAK's 6%. But the only Ga and In among them, in GaO and InO, were 46 and 68% too small in HSE06, 30 and 44% in r²SCAN, and 10 and 12% in LAK. We found no measured coupling of a vacancy, or in a film.", "series": "Hyperfine couplings: single H atoms in oxygen vacancies in amorphous In–Ga–Zn oxide (In:Ga:Zn = 4:1:1)", "cell": {"name": "cell 4, site 133, from a later search", "atoms_with_no_defect": "In48 Ga12 Zn12 O102", "side_Å": 13.05, "film's_density_g/cm³": 6.37}, "charge": "0", "hydrogen_is": "H on metal", "metals_about_the_vacant_site_in_the_perfect_film": "In3Zn", "atoms_within_4_Å_of_the_defect_or_described_below,_by_their_numbers_in_this_cell,_xyz_in_Å": "the vacant site: 1.95 -1.84 1.08; H 173: 0.00 0.00 0.00; Zn 65: 1.16 -0.77 -0.77; In 24: -0.66 1.29 -1.16; In 9: 3.33 -0.51 1.86; In 33: 0.38 -1.65 2.67; O 74: -0.18 0.25 2.25; In 16: 2.53 -3.56 -0.30; O 79: 0.68 -2.64 -0.90; O 77: -2.27 1.05 0.20; O 100: 2.55 0.64 0.26; O 128: -1.73 -0.50 -1.98; O 91: 3.76 -2.01 -0.96; O 155: 2.04 -0.48 3.58; O 170: 3.72 -4.05 1.50; O 152: 0.39 2.89 -0.11; O 147: 1.51 -3.23 3.66; O 162: 1.83 -0.03 -2.41; O 93: -0.99 -2.70 1.48; O 154: 1.10 -4.88 0.87; Ga 51: -3.09 -0.65 -0.45; In 7: -2.08 0.97 2.31; O 112: 4.47 -1.73 3.27; In 29: -0.94 -2.49 -2.46; In 45: -0.70 -4.14 0.09; In 43: 2.31 -5.03 2.82; O 140: -3.26 -0.91 1.49; In 8: 2.48 2.72 0.59; O 122: -0.25 2.70 -2.63; In 2: 3.72 0.33 -1.49; In 44: 5.54 -3.02 2.05; Zn 61: -0.83 3.64 1.33; In 10: 2.88 -2.09 4.93", "about_this_form": ["In r²SCAN this form's highest filled level lies over the conduction edge or within 0.3 eV of it, so in a larger cell the band may take its electrons."], "electrons": "one more than O²⁻, OH⁻, H⁻ and H₂ need", "spin's_spread": {"r²SCAN": 0.084, "LAK": 0.067, "HSE06": 0.06}, "atom_with_the_most_spin_in_its_sphere": {"r²SCAN": "In 9", "LAK": "In 9", "HSE06": "In 9"}, "nuclei,_which_are_any_H_and_the_atoms_with_the_most_spin_or_contact_density": [{"nucleus": "¹H of atom 173", "neighbours_(and_how_many_O_each_metal_has)": "Zn at 1.59 Å (3 O), In at 1.86 Å (4 O); nearest O at 2.27 and 2.51 Å", "spin_in_s,_p_and_d": {"r²SCAN": "0.008 0.000 0.000", "LAK": "0.007 0.000 0.000", "HSE06": "0.006 0.000 0.000"}, "isotropic_coupling_MHz": {"r²SCAN": 31.0, "LAK": 25.6, "HSE06": 22.7}, "principal_values_MHz": {"r²SCAN": [29.9, 30.2, 32.8], "LAK": [24.4, 24.7, 27.7], "HSE06": [21.4, 21.6, 24.9]}}, {"nucleus": "¹¹⁵In of atom 9", "neighbours": "O at 2.10, 2.11, 2.15 and 2.19 Å; nearest metal In at 3.26 Å", "from_the_defect_Å": 2.07, "in_the_perfect_film": "O at 2.09, 2.10, 2.12, 2.13 and 2.20 Å; nearest metal In at 3.16 Å", "moved_from_there_Å": 0.14, "spin_in_s,_p_and_d": {"r²SCAN": "0.088 0.044 0.006", "LAK": "0.099 0.052 0.004", "HSE06": "0.107 0.045 0.008"}, "isotropic_coupling_MHz": {"r²SCAN": 2784, "LAK": 2959, "HSE06": 3063}, "principal_values_MHz": {"r²SCAN": [2735, 2740, 2876], "LAK": [2902, 2906, 3071], "HSE06": [3009, 3013, 3168]}}, {"nucleus": "¹⁷O of atom 155", "neighbours_(and_how_many_O_each_metal_has)": "In at 2.15 Å (4 O), In at 2.22 Å (5 O), In at 2.27 Å (6 O), In at 2.31 Å (6 O)", "from_the_defect_Å": 2.85, "in_the_perfect_film": "In at 2.13 Å (5 O), In at 2.22 Å (6 O), In at 2.23 Å (6 O), In at 2.33 Å (6 O)", "moved_from_there_Å": 0.12, "spin_in_s,_p_and_d": {"r²SCAN": "0.005 0.045 0.000", "LAK": "0.005 0.049 0.000", "HSE06": "0.006 0.047 0.000"}, "isotropic_coupling_MHz": {"r²SCAN": -45.5, "LAK": -47.6, "HSE06": -50.8}, "principal_values_MHz": {"r²SCAN": [-36.4, -36.5, -63.6], "LAK": [-38.3, -38.6, -65.7], "HSE06": [-40.8, -41.1, -70.5]}}, {"nucleus": "¹⁷O of atom 100", "neighbours_(and_how_many_O_each_metal_has)": "In at 2.11 Å (5 O), In at 2.11 Å (4 O), In at 2.13 Å (6 O), Zn at 2.23 Å (3 O)", "from_the_defect_Å": 2.64, "in_the_perfect_film": "In at 2.06 Å (5 O), In at 2.07 Å (6 O), In at 2.12 Å (5 O), Zn at 2.48 Å (5 O)", "moved_from_there_Å": 0.17, "spin_in_s,_p_and_d": {"r²SCAN": "0.009 0.036 0.000", "LAK": "0.009 0.041 0.000", "HSE06": "0.011 0.037 0.000"}, "isotropic_coupling_MHz": {"r²SCAN": -82, "LAK": -87, "HSE06": -96}, "principal_values_MHz": {"r²SCAN": [-75, -76, -97], "LAK": [-79, -79, -101], "HSE06": [-87, -88, -112]}}, {"nucleus": "¹¹⁵In of atom 33", "neighbours": "O at 2.03, 2.09, 2.10, 2.17 and 2.22 Å; nearest metal In at 3.14 Å", "from_the_defect_Å": 2.25, "in_the_perfect_film": "O at 2.06, 2.12, 2.14, 2.14, 2.21 and 2.33 Å; nearest metal In at 3.16 Å", "moved_from_there_Å": 0.12, "spin_in_s,_p_and_d": {"r²SCAN": "0.009 0.008 0.004", "LAK": "0.008 0.008 0.005", "HSE06": "0.011 0.009 0.004"}, "isotropic_coupling_MHz": {"r²SCAN": 270, "LAK": 227, "HSE06": 292}, "principal_values_MHz": {"r²SCAN": [257, 259, 293], "LAK": [212, 214, 255], "HSE06": [278, 279, 319]}}, {"nucleus": "¹¹⁵In of atom 8", "neighbours": "O at 2.04, 2.06, 2.11, 2.22 and 2.23 Å; nearest metal Ga at 3.09 Å", "from_the_defect_Å": 3.73, "in_the_perfect_film": "O at 2.04, 2.05, 2.06, 2.20 and 2.23 Å; nearest metal Zn at 3.10 Å", "moved_from_there_Å": 0.11, "spin_in_s,_p_and_d": {"r²SCAN": "0.008 0.004 0.001", "LAK": "0.007 0.005 0.001", "HSE06": "0.009 0.005 0.001"}, "isotropic_coupling_MHz": {"r²SCAN": 248, "LAK": 212, "HSE06": 244}, "principal_values_MHz": {"r²SCAN": [242, 243, 258], "LAK": [206, 207, 223], "HSE06": [238, 238, 256]}}, {"nucleus": "¹¹⁵In of atom 16", "neighbours": "O at 2.09, 2.13, 2.15, 2.20 and 2.26 Å; nearest metal Zn at 3.15 Å", "from_the_defect_Å": 2.28, "in_the_perfect_film": "O at 2.15, 2.15, 2.19, 2.20, 2.25 and 2.25 Å; nearest metal Zn at 2.70 Å", "moved_from_there_Å": 0.17, "spin_in_s,_p_and_d": {"r²SCAN": "0.007 0.001 0.002", "LAK": "0.006 0.000 0.002", "HSE06": "0.008 0.002 0.002"}, "isotropic_coupling_MHz": {"r²SCAN": 225, "LAK": 173, "HSE06": 228}, "principal_values_MHz": {"r²SCAN": [221, 221, 233], "LAK": [168, 168, 182], "HSE06": [222, 223, 238]}}], "ESR_pattern's_standard_deviation_mT": {"whole": {"r²SCAN": 291.6, "LAK": 307.3, "HSE06": 319.4}, "without_the_nucleus_that_adds_most": {"r²SCAN": 58.1, "LAK": 46.4, "HSE06": 56.0}}, "run_times": ["r²SCAN single point with spin, and hyperfine couplings, in VASP (174 atoms): 2,419 s on 16 vCPUs (AMD EPYC).", "LAK single point with spin, and hyperfine couplings, in VASP (174 atoms): 2,371 s on 16 vCPUs (AMD EPYC).", "HSE06 single point with spin, and hyperfine couplings, in VASP (174 atoms): 4,726 s on 32 vCPUs (AMD EPYC)."]}